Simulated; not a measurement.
{"formula": "Zr2Cu2SnSiAs2", "space_group": "P-4m2", "property": "relaxed structure and formation energy", "method": {"name": "r²SCAN", "program": "dft", "known_error": "On compounds other than oxides and halides in our tests, it missed measured formation enthalpies by 0.06 eV per atom and volumes by 1.6% on average. Its competing phases and elements may have used any of our builds. Put on one zero, their energies agreed within 0.13 meV per atom in nine of ten, but about one magnetic run in fifty ended in another state."}, "notes": ["A learned potential took the relaxation's first steps, and DFT finished it. No distortion of lower symmetry was looked for, except any that an order of spins or orbitals brings, so the crystal may be unstable against one.", "The values with spin–orbit coupling rest on a further run, with no atom moved. All the others leave it out.", "The hull is built from a list of measured and predicted phases of these elements, in the same method. Most of those were relaxed by a learned potential and then loosely by DFT, which in a few left the potential's cell as it was.", "In our tests the cohesive energies of 22 transition metals missed by 0.4 eV per atom on average, and a compound carries its elements' errors in proportion.", "The states at the Fermi level are averaged over about 0.1 eV.", "A label such as Cu1 counts that element's sites, in the structure's order.", "Our list of phases has no other structure of this formula, so none was compared.", "r²SCAN puts grey tin, the reference for Sn, about 0.1 eV per atom too far below white tin, the metal (against the real difference in Mehl et al., arXiv:2010.07168). So a metal's formation energy can be about 0.1 eV too high for each Sn atom, as our fit to measured intermetallics also finds, with a wide scatter. That changes its energy above the hull only where elemental Sn is a competing phase."], "values": {"formation_energy_eV_per_atom": -0.58, "energy_above_hull_meV_per_atom": 111, "cohesive_energy_eV_per_atom": 4.68, "band_gap_eV": 0.0, "states_at_fermi_level_per_eV_per_atom": 0.14, "unenhanced_sommerfeld_coefficient_mJ_per_K2_per_mol_of_atoms": 0.32, "density_g_per_cm3": 7.29, "volume_Å3_per_atom": 17.27, "magnetic_order": "none", "formation_energy_with_spin_orbit_eV_per_atom": -0.58, "band_gap_with_spin_orbit_eV": 0.0, "states_at_fermi_level_with_spin_orbit_per_eV_per_atom": 0.14, "dimensions_of_bonding": 3, "is_polar": false, "nearest_neighbours_Å": {"Cu–As": 2.51, "Sn–Si": 2.67, "Zr–As": 2.82}, "neighbours": {"Zr": "4 As at 2.82 Å, 2 Sn at 2.96 Å, 2 Si at 2.96 Å, 4 Cu at 3.20 Å and 4 Zr at 3.77 Å", "Cu1": "4 As at 2.51 Å, 4 Cu at 2.67 Å and 4 Zr at 3.20 Å [CuAs₄ tetrahedron, angles 97 to 116°]", "Cu2": "4 As at 2.51 Å, 4 Cu at 2.67 Å and 4 Zr at 3.20 Å [CuAs₄ tetrahedron, angles 97 to 116°]", "Sn": "4 Si at 2.67 Å and 4 Zr at 2.96 Å", "Si": "4 Sn at 2.67 Å and 4 Zr at 2.96 Å", "As": "4 Cu at 2.51 Å and 4 Zr at 2.82 Å"}, "shortest_distances_of_other_pairs_Å": {"Sn–Sn": 3.77, "Si–Si": 3.77}, "lowest_mixture_of_other_formulas": [{"formula": "ZrAs", "space_group": "P6_3/mmc", "share_of_atoms": 0.5, "formation_energy_eV_per_atom": -1.332, "structure_is_from": "the Materials Project"}, {"formula": "Cu4Si", "space_group": "P2_13", "share_of_atoms": 0.312, "formation_energy_eV_per_atom": -0.081, "structure_is_from": "our own calculations"}, {"formula": "Sn", "share_of_atoms": 0.125}, {"formula": "Si", "share_of_atoms": 0.062}], "energy_above_that_mixture_meV_per_atom": 111}, "structure": {"cell": {"a": 3.773, "c": 9.708}, "sites": [["Zr", "2g", 0, 0.5, 0.2657], ["Cu", "1a", 0, 0, 0], ["Cu", "1b", 0.5, 0.5, 0], ["Sn", "1c", 0.5, 0.5, 0.5], ["Si", "1d", 0, 0, 0.5], ["As", "2g", 0, 0.5, 0.8294]], "relaxed_in": "r²SCAN", "before_relaxation": {"source": "a calculated one from the Open Quantum Materials Database", "space_group": "P-4m2", "cell": {"a": 3.791, "c": 9.676}, "sites": [["Zr", "2g", 0, 0.5, 0.2651], ["Cu", "1a", 0, 0, 0], ["Cu", "1b", 0.5, 0.5, 0], ["Sn", "1c", 0.5, 0.5, 0.5], ["Si", "1d", 0, 0, 0.5], ["As", "2g", 0, 0.5, 0.8258]]}}, "notes_on_the_results": {"notes": ["Through its 4 As, Zr shares edges with 4 Zr and 4 Cu, and corners with 4 Zr (Zr–As–Zr 142°) and 8 Cu. Through its 4 As, each Cu shares edges with 4 Zr and 4 Cu, and corners with 8 Zr and 4 Cu (Cu–As–Cu 97°). That count leaves out Sn and Si.", "The formation energy is relative to ω-Zr (lower in r²SCAN than its usual form), fcc Cu, grey Sn, diamond Si and black As (not its usual form).", "No lower state came from starting with parallel spins.", "It has no gap, as the valence and conduction bands overlap, by at least 0.48 eV.", "With spin–orbit coupling it has no gap, as the valence and conduction bands overlap by at least 0.48 eV. Without it there is none, as they overlap by at least 0.48 eV. The two overlaps come from different k-points, so a change in them needn't all be the coupling's."]}, "run_times": {"relaxation_and_ground_state": ["The learned potential PET-MAD, first guess at the structure, which DFT may not use (8 atoms): 14 s on 4 vCPUs (AMD EPYC).", "r²SCAN single point, 5 runs (8 atoms): from 13 s (72 k-points, spin-polarised) to 32 s (648 k-points) on 4 vCPUs (Intel Xeon), summing to 1.8 min.", "r²SCAN relaxation (8 atoms, 294 k-points, 5 steps): 28 s on 4 vCPUs (Intel Xeon).", "r²SCAN single point with band energies, 3 runs (8 atoms, 324 k-points): from 27 s (bands at 43 k-points) to 35 s (bands at 160 k-points) on 4 vCPUs (Intel Xeon), summing to 90 s.", "r²SCAN single point with band energies (8 atoms, 324 k-points, bands at 495 k-points): 18 s on 16 vCPUs (Intel Xeon).", "r²SCAN single point with density of states (8 atoms, 128 k-points, 1,024-point k-mesh for the density of states): 40 s on 4 vCPUs (Intel Xeon).", "r²SCAN+SOC single point with density of states (8 atoms, 128 k-points, 1,024-point k-mesh for the density of states): 38 s on 16 vCPUs (Intel Xeon).", "r²SCAN+SOC single point with band energies (8 atoms, 128 k-points, bands at 14 k-points): 46 s on 4 vCPUs (Intel Xeon).", "Together these used 37 vCPU-minutes."]}}